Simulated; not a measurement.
{"formula": "KPdNpTe3", "space_group": "P2_1/m", "property": "Mössbauer parameters", "of": {"nucleus": "237Np"}, "method": {"name": "r²SCAN+rVV10", "program": "dft", "known_error": "In our tests its isomer shifts missed 6 measured ones by 6 mm/s on average, of a range of 92."}, "notes": ["The parameters are for atoms at rest. They are calculated with harder PAW data than usual. Velocities are for the γ ray of 59.54 keV. The coupling is eQVzz, for the ground level's tabulated quadrupole moment Q of +3886 mb (Stone, IAEA, INDC(NDS)-0833, 2021).", "The isomer shift is against NpAl₂, from the density at the nucleus by a straight line that is fitted to the measured shifts of 6 sites. So few sites, of which only one is in a metal, make the known error itself unsure. The one of Np(VI) was missed by 16 mm/s when it was left out of the fit. We haven't compared this nucleus's calculated couplings with measured ones.", "Spin–orbit coupling is left out, which can move the gradients at and beside Np and Te. In our tests it moved some heavy elements' by next to nothing, and Bi's in Bi₂Se₃ by over half.", "The gradients are those of the magnetic state, whose order, uneven filling of the orbitals or slight distortion can give a site a gradient or an asymmetry that the structure's symmetry forbids.", "The remaining notes are on the crystal's structure and ground state.", "A partly filled 5f shell has several states in r²SCAN, and a calculation can end in one that is up to 0.1 eV per atom above the lowest, with another gap and another ranking of the magnetic orders. In our tests, r²SCAN's volumes for metals with moments on uranium, plutonium or americium ran from 6% too small to 15% too large.", "The ground state's moments on neptunium are the spins alone, without the orbital moments that spin–orbit coupling brings. The real moments on neptunium, and their order, may be quite different, and in many such metals they vanish.", "DFT can miss strong correlation in the 5f bands of neptunium, so the real states at the Fermi level may be quite different.", "r²SCAN+rVV10 can give a metal moments that are too large, or that the real one lacks, and can choose the wrong order."], "structure": {"cell": {"a": 9.473, "b": 4.391, "c": 10.115, "beta": 109.66}, "sites": [["K", "2e", 0.2063, 0.25, 0.2443], ["Pd", "2e", 0.09, 0.25, 0.5907], ["Np", "2e", 0.6865, 0.25, 0.1535], ["Te", "2e", 0.099, 0.25, 0.8671], ["Te", "2e", 0.5411, 0.25, 0.8294], ["Te", "2e", 0.7926, 0.25, 0.4762]], "relaxed_in": "r²SCAN+rVV10", "starting_structure": "a calculated one from the Alexandria database"}, "values": {"sites": {"Np": {"isomer_shift_mm_per_s": 11, "quadrupole_coupling_mm_per_s": null}}}, "ground_state": {"method": "r²SCAN+rVV10", "program": "dft", "energy_above_hull_meV_per_atom": 103, "magnetic_order": "antiferromagnetic"}, "notes_on_the_results": {"notes": ["At Np the calculation gives a quadrupole coupling eQVzz of +10.60 mm/s, from Vzz = +5.42 at 62° to its shortest bond (to Te) and η = 0.39 (a coarser mesh of k-points changes it by 0.93 mm/s), with Vzz in 10²¹ V/m².", "No quadrupole coupling is given as a value, since the f shell may be partly filled, and this calculation can't be relied on for which of its orbitals are filled.", "No hyperfine field is given, since at Np it usually comes mostly from the 5f electrons' orbital moment, which needs spin–orbit coupling."]}, "run_times": {"this_property": ["r²SCAN+rVV10 single point with electric field gradients, with its SCF unconverged, 4 runs (24 atoms, spin-polarised, 800 eV cutoff): from 37 min (120 k-points) to 85 min (264 k-points) on 32 vCPUs (Intel Xeon), summing to 3.8 h.", "r²SCAN+rVV10 single point with electric field gradients, 2 runs (24 atoms, spin-polarised, 800 eV cutoff): 40 min (120 k-points) and 2.3 h (264 k-points) on 32 vCPUs (Intel Xeon).", "Together these used 216 vCPU-hours."]}}